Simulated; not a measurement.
{"material": "amorphous SiO₂/largely crystalline HfO₂ with an oxide layer of 50% Be and 50% Ra", "family": "dipole layers between amorphous silica and largely crystalline hafnia", "design": {"dopant": "Ra", "codopant": "Be", "share": 50}, "added_cations_1e14_per_cm2": {"Be": 3.63, "Ra": 3.63}, "method": "Learned potentials made this structure. NEP89 quenched the two films, and PET-MAD relaxed them, and then, with every mass set to 25 u, melted the middle of the stack at 5000 K, held it at 3200 K for 4.5 ps, cooled it to 1400 K in 9 ps and then to 100 K, and relaxed it. r²SCAN at 500 eV (PAW, Γ point, dipole correction) then relaxed it for up to 12 steps, towards 0.12 eV/Å. Atoms tagged 0 stayed where the potentials put them, and those tagged 2 moved as one body. The undoped stacks' and crystalline oxides' values were calculated beforehand in the DFT code, with the same PAW files. A threshold shift is the vacuum step of a blank, which is the same stack with a layer of HfO₂, less this stack's.", "check_against_measurements": "This method missed its check: for six elements, differences between mean shifts were 0.32 V off, where 0.25 was allowed and predicting no change gives 0.44. That supports a large change's direction, and not its size. The other quantities are unchecked. No measured shift was compared for Be. No measured shift was compared for Ra.", "limits": "There is no silicon channel, gate metal or fixed charge, and the layer was put at the interface by hand. The potentials have no explicit long-range electrostatics. PET-MAD's energies favour large dipoles more than r²SCAN's do, so it probably exaggerates differences between layers. The slab's free faces can set its gap. The melt's height is fixed by an assumed volume for each oxide, which the added thickness mostly repeats.", "note": "This is one small glass. Its step scatters from glass to glass by 0.6 to 1.2 V, depending on the layer, so only the mean of many is a prediction. A state's shares are as the DFT code divides it among the atoms, and another division would give other shares.", "zero_of_the_shifts": "The blank only adds HfO₂ to HfO₂, which should shift nothing, yet its vacuum step lies 0.26 ± 0.05 V from that of the stack with no layer, for an unknown cause. So the zero of these shifts is unsure by about that much, and those from the blank were mostly more negative than the measured ones.", "threshold_shift_of_all_cells_V": {"mean": -0.628, "standard_error": 0.077, "cells": 128, "mean_from_the_stack_with_no_layer": -0.363}, "r2SCAN": {"vacuum_step_hafnia_less_silica_eV": -0.985, "slab_gap_eV": 4.381, "highest_filled_state_shares": {"Si": 0.0, "O": 0.95, "Hf": 0.05, "Be": 0.0, "Ra": 0.0}, "lowest_empty_state_shares": {"Si": 0.0, "O": 0.38, "Hf": 0.61, "Be": 0.0, "Ra": 0.0}, "threshold_shift_V": -0.256, "largest_force_left_eV_per_angstrom": 0.076, "dopants": {"Be": {"effective_coordination_number": 2.92, "oxygen_bond_angstrom": 1.548, "share_of_its_oxygens_on_Si": 0.73, "share_of_its_oxygens_on_Hf": 0.36}, "Ra": {"effective_coordination_number": 5.18, "oxygen_bond_angstrom": 2.751, "share_of_its_oxygens_on_Si": 0.38, "share_of_its_oxygens_on_Hf": 0.71}}, "Si_O_Si_bridges": 42, "oxygens_on_one_Si": 12, "O_O_bonds": 0}, "structure_from_the_learned_potentials": {"cell_angstrom": [10.5, 10.5, 29.0], "elements": "Si Si O O O O Si Si O Si Si Si O O Si O O O O O Si Si Si O Si Si O O Si Si O Si O O O O O Si Si O O O O O O O O O O O Si O Si O O O Si O O O Si O O O O O O O O Si Si O O O O O Hf Hf Hf O O O Hf O O O O O Hf O Hf O Hf O O O O Hf O O Hf O Hf Hf Hf O O Hf Hf O Hf O O O O O Hf O O O O O Hf Hf Hf O Hf O Hf O O O O O O Hf O O O O O Hf O Hf O O Be O Ra O O Ra Be O Be Ra O O Be Ra", "tags": "1110111010001000001010101001111100010000111001100100101001011110011001011121111112121222212121211222122211121122221211122121211222111122222211211111111111111111", "positions_angstrom": [[3.028, 1.847, 14.399], [8.094, 1.064, 9.279], [2.068, 5.821, 9.709], [2.651, 1.291, 7.302], [3.395, 8.869, 11.034], [9.946, 8.802, 11.072], [3.795, 7.924, 12.243], [8.625, 1.405, 6.193], [9.474, 6.273, 10.734], [2.862, 2.906, 7.233], [1.826, 6.92, 8.586], [10.411, 3.842, 6.143], [5.307, 8.408, 12.738], [6.499, 3.457, 7.466], [7.624, 4.631, 7.51], [4.256, 3.054, 6.311], [7.015, 5.874, 6.686], [8.949, 10.359, 5.77], [8.051, 7.765, 12.618], [7.37, 8.236, 5.645], [10.48, 10.349, 11.033], [3.783, 0.12, 7.34], [1.9, 4.213, 9.772], [3.461, 9.398, 6.309], [8.802, 7.678, 11.153], [7.291, 8.768, 8.851], [8.755, 1.414, 7.836], [7.192, 2.214, 9.981], [7.096, 3.272, 11.202], [9.221, 4.793, 10.074], [6.653, 2.573, 12.614], [5.137, 5.227, 12.06], [2.096, 7.242, 5.44], [6.136, 8.044, 7.961], [7.091, 1.838, 5.707], [10.363, 1.72, 15.825], [9.135, 4.276, 7.056], [0.604, 6.722, 5.927], [6.324, 7.329, 6.497], [3.176, 3.6, 8.691], [2.724, 0.609, 13.423], [0.113, 0.273, 12.591], [0.173, 4.137, 9.586], [7.843, 4.937, 9.074], [9.776, 2.42, 5.561], [7.524, 7.974, 10.21], [1.557, 8.378, 9.198], [1.421, 3.504, 6.726], [3.222, 7.095, 7.762], [8.602, 3.908, 11.328], [3.409, 7.758, 6.284], [8.639, 8.682, 7.892], [6.568, 7.498, 13.249], [4.869, 7.239, 5.775], [1.86, 5.983, 15.055], [10.0, 7.893, 5.662], [8.78, 8.806, 6.243], [1.441, 0.06, 10.335], [7.026, 10.352, 9.099], [6.201, 5.925, 13.086], [1.06, 0.718, 16.155], [4.377, 4.042, 12.888], [2.247, 3.694, 11.225], [5.224, 0.85, 7.115], [3.758, 9.966, 8.801], [9.331, 9.3, 19.671], [4.058, 6.381, 11.712], [0.204, 5.249, 5.306], [0.657, 6.54, 7.544], [2.564, 9.488, 9.81], [5.748, 2.313, 6.594], [9.306, 0.712, 10.315], [0.925, 10.026, 14.991], [6.143, 4.141, 17.806], [8.133, 2.39, 23.688], [8.97, 0.931, 18.478], [5.179, 7.812, 19.503], [5.072, 3.918, 19.599], [2.341, 8.724, 18.215], [2.684, 8.076, 13.4], [2.552, 1.417, 15.921], [2.883, 5.894, 23.682], [10.266, 7.429, 19.562], [0.075, 2.393, 23.631], [8.137, 9.552, 16.35], [8.135, 5.888, 23.683], [2.877, 9.394, 23.686], [0.029, 7.645, 21.674], [9.28, 7.642, 23.261], [1.244, 4.286, 17.4], [6.693, 9.39, 22.161], [8.905, 6.093, 20.03], [9.281, 0.639, 23.263], [7.675, 5.609, 16.3], [7.806, 4.136, 21.872], [4.069, 9.646, 19.043], [6.504, 9.442, 20.044], [4.027, 0.641, 23.261], [5.279, 0.64, 21.676], [7.808, 0.637, 21.875], [1.513, 4.177, 19.245], [5.28, 7.639, 21.674], [4.027, 7.643, 23.258], [4.029, 4.142, 23.263], [0.157, 0.488, 19.526], [1.349, 9.339, 19.983], [4.016, 2.221, 19.493], [1.444, 5.895, 22.155], [7.813, 9.493, 18.369], [6.126, 5.887, 19.884], [6.693, 5.889, 22.16], [7.807, 7.641, 21.873], [5.279, 4.14, 21.678], [0.03, 0.641, 21.675], [8.74, 3.994, 18.348], [0.076, 5.894, 23.628], [1.473, 7.84, 15.012], [1.152, 0.091, 17.67], [7.5, 2.79, 16.079], [2.557, 7.645, 21.867], [2.558, 0.644, 21.87], [1.185, 5.974, 20.058], [6.692, 2.387, 22.161], [7.674, 2.368, 18.07], [1.441, 9.394, 22.156], [6.607, 2.391, 19.936], [5.177, 0.691, 19.599], [0.071, 9.394, 23.631], [1.444, 2.393, 22.158], [2.882, 2.394, 23.687], [0.825, 7.578, 17.797], [8.748, 7.466, 17.934], [9.962, 7.446, 14.942], [3.415, 4.665, 18.977], [5.318, 9.39, 23.629], [9.28, 4.138, 23.259], [5.324, 2.39, 23.635], [5.326, 5.894, 23.634], [8.129, 9.39, 23.694], [2.558, 4.143, 21.872], [1.085, 2.266, 19.937], [7.74, 5.714, 18.551], [0.03, 4.139, 21.673], [8.325, 7.574, 15.946], [2.92, 8.549, 16.264], [4.66, 2.018, 14.468], [1.315, 0.073, 13.523], [3.577, 7.195, 18.603], [8.486, 0.78, 14.266], [2.236, 3.175, 13.929], [5.974, 4.452, 10.919], [10.395, 4.35, 15.358], [2.802, 3.712, 12.597], [6.318, 7.943, 17.887], [5.318, 2.813, 13.342], [5.006, 9.927, 15.701], [6.665, 7.868, 14.803], [6.363, 0.596, 17.927], [7.052, 4.207, 16.429], [3.822, 5.492, 16.451]]}, "structure_after_r2SCAN": {"cell_angstrom": [10.5, 10.5, 29.0], "elements": "Si Si O O O O Si Si O Si Si Si O O Si O O O O O Si Si Si O Si Si O O Si Si O Si O O O O O Si Si O O O O O O O O O O O Si O Si O O O Si O O O Si O O O O O O O O Si Si O O O O O Hf Hf Hf O O O Hf O O O O O Hf O Hf O Hf O O O O Hf O O Hf O Hf Hf Hf O O Hf Hf O Hf O O O O O Hf O O O O O Hf Hf Hf O Hf O Hf O O O O O O Hf O O O O O Hf O Hf O O Be O Ra O O Ra Be O Be Ra O O Be Ra", "tags": "1110111010001000001010101001111100010000111001100100101001011110011001011121111112121222212121211222122211121122221211122121211222111122222211211111111111111111", "positions_angstrom": [[3.222, 1.518, 14.286], [8.149, 1.023, 9.293], [2.075, 5.815, 9.701], [2.651, 1.291, 7.302], [3.539, 8.747, 10.984], [9.957, 8.757, 11.076], [3.871, 7.789, 12.226], [8.625, 1.405, 6.193], [9.538, 6.265, 10.63], [2.862, 2.906, 7.233], [1.826, 6.92, 8.586], [10.411, 3.842, 6.143], [5.366, 8.217, 12.838], [6.499, 3.457, 7.466], [7.624, 4.631, 7.51], [4.256, 3.054, 6.311], [7.015, 5.874, 6.686], [8.949, 10.359, 5.77], [8.091, 7.56, 12.583], [7.37, 8.236, 5.645], [10.543, 10.284, 11.061], [3.783, 0.12, 7.34], [1.916, 4.205, 9.785], [3.461, 9.398, 6.309], [8.826, 7.624, 11.123], [7.291, 8.768, 8.851], [8.755, 1.414, 7.836], [7.276, 2.192, 9.971], [7.197, 3.233, 11.204], [9.261, 4.778, 10.023], [6.815, 2.518, 12.606], [5.19, 5.087, 12.065], [2.096, 7.242, 5.44], [6.136, 8.044, 7.961], [7.091, 1.838, 5.707], [10.692, 1.417, 16.035], [9.135, 4.276, 7.056], [0.604, 6.722, 5.927], [6.324, 7.329, 6.497], [3.176, 3.6, 8.691], [2.875, 0.298, 13.315], [0.239, 0.139, 12.622], [0.207, 4.113, 9.528], [7.843, 4.937, 9.074], [9.776, 2.42, 5.561], [7.541, 7.971, 10.201], [1.582, 8.366, 9.216], [1.421, 3.504, 6.726], [3.222, 7.095, 7.762], [8.688, 3.897, 11.279], [3.409, 7.758, 6.284], [8.639, 8.682, 7.892], [6.649, 7.301, 13.31], [4.869, 7.239, 5.775], [2.265, 5.721, 15.03], [10.0, 7.893, 5.662], [8.78, 8.806, 6.243], [1.518, -0.002, 10.385], [7.026, 10.352, 9.099], [6.232, 5.74, 13.148], [1.387, 0.377, 16.175], [4.452, 3.84, 12.814], [2.25, 3.672, 11.236], [5.224, 0.85, 7.115], [3.758, 9.966, 8.801], [9.867, 8.916, 19.689], [4.142, 6.252, 11.688], [0.204, 5.249, 5.306], [0.657, 6.54, 7.544], [2.629, 9.432, 9.849], [5.748, 2.313, 6.594], [9.387, 0.649, 10.293], [1.118, 9.743, 14.983], [6.596, 3.817, 17.853], [8.648, 1.994, 23.715], [9.469, 0.586, 18.599], [5.678, 7.414, 19.517], [5.58, 3.548, 19.62], [2.871, 8.354, 18.169], [2.679, 7.912, 13.29], [2.866, 1.051, 15.835], [3.398, 5.499, 23.708], [10.787, 7.056, 19.551], [0.59, 1.997, 23.658], [8.533, 9.219, 16.384], [8.65, 5.493, 23.71], [3.392, 8.998, 23.712], [0.544, 7.25, 21.701], [9.795, 7.246, 23.287], [1.794, 3.885, 17.481], [7.208, 8.994, 22.187], [9.377, 5.771, 20.021], [9.796, 0.243, 23.29], [8.066, 5.27, 16.284], [8.321, 3.741, 21.898], [4.609, 9.266, 18.996], [7.022, 9.045, 20.069], [4.542, 0.246, 23.288], [5.794, 0.244, 21.703], [8.323, 0.242, 21.901], [1.993, 3.782, 19.329], [5.794, 7.244, 21.701], [4.542, 7.247, 23.284], [4.544, 3.746, 23.289], [0.69, 0.091, 19.546], [1.888, 8.942, 19.992], [4.584, 1.824, 19.311], [1.958, 5.499, 22.181], [8.341, 9.138, 18.402], [6.636, 5.509, 19.939], [7.208, 5.493, 22.186], [8.322, 7.246, 21.899], [5.794, 3.745, 21.704], [0.545, 0.246, 21.702], [9.218, 3.694, 18.321], [0.591, 5.498, 23.655], [1.783, 7.54, 15.068], [1.591, -0.29, 17.67], [7.904, 2.458, 16.144], [3.072, 7.25, 21.893], [3.073, 0.249, 21.896], [1.665, 5.597, 20.094], [7.207, 1.992, 22.188], [8.204, 2.03, 18.126], [1.956, 8.999, 22.182], [7.127, 2.023, 19.983], [5.706, 0.302, 19.61], [0.586, 8.999, 23.657], [1.959, 1.998, 22.184], [3.397, 1.998, 23.713], [1.364, 7.187, 17.798], [9.309, 7.118, 17.872], [10.276, 7.086, 14.976], [3.886, 4.303, 19.186], [5.833, 8.994, 23.655], [9.795, 3.743, 23.285], [5.839, 1.994, 23.661], [5.841, 5.498, 23.661], [8.643, 8.995, 23.72], [3.073, 3.748, 21.898], [1.631, 1.856, 19.994], [8.204, 5.439, 18.54], [0.545, 3.744, 21.699], [8.625, 7.249, 15.936], [3.307, 8.328, 16.208], [4.846, 1.748, 14.321], [1.476, -0.245, 13.497], [4.11, 6.822, 18.551], [8.811, 0.583, 14.43], [2.383, 2.839, 13.878], [6.059, 4.384, 10.905], [10.748, 4.056, 15.473], [2.875, 3.516, 12.589], [6.911, 7.46, 17.982], [5.443, 2.644, 13.256], [5.383, 9.812, 15.784], [6.899, 7.658, 14.846], [6.902, 0.238, 17.975], [7.466, 3.87, 16.492], [4.085, 4.931, 16.527]]}, "run_times": ["melt and quench of 2 cells with the learned potential PET-MAD, 64 runs (160 atoms): 2,158 to 6,108 s each on 4 vCPUs (AMD EPYC, Intel Xeon).", "r²SCAN relaxation, 128 runs (160 atoms): 242 to 1,417 s each on 16 vCPUs (AMD EPYC, Intel Xeon).", "HSE06 single point, 4 runs (160 atoms): 644 to 973 s each on 16 vCPUs (AMD EPYC, Intel Xeon)."]}